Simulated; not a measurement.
{"formula": "ThOTe", "space_group": "P4/nmm", "property": "an insulator's quasiparticle gap, with spin–orbit coupling", "method": {"name": "G₀W₀ with spin–orbit coupling, starting from the crystal as relaxed in r²SCAN", "program": "dft", "run_in": "G₀W₀ with spin–orbit coupling", "as_run": ["G₀W₀ from r²SCAN, by the DFT code, on the structure that r²SCAN relaxed in the DFT code, with the screening's full dependence on frequency and without phonons. Each band edge is then moved as spin–orbit coupling moves it in r²SCAN. G₀W₀'s gap includes the effect of the self-energy's off-diagonal terms."], "by_quantity": ["band gap, least direct gap: G₀W₀ from r²SCAN, plus r²SCAN's shift by spin–orbit coupling"], "in_general": "One step of many-body perturbation theory corrects the band edges, usually r²SCAN's. With elements beyond Ni, each then moves as spin–orbit coupling moves it in r²SCAN. Excitons and phonons are left out. On 23 heavy-atom crystals it missed measured gaps by 0.2 eV on average and 0.9 at worst, mostly too wide. Beyond those, CsF's was 0.8 too narrow. Those tests extrapolated the basis, where this calculation takes the DFT code's correction for it, and their errors needn't hold where compact d or f levels form a band edge. None of these tests had the self-energy's off-diagonal terms. The DFT code calculates the quasiparticle levels, and r²SCAN's with and without the coupling. Our own scripts extrapolate the first in k-points, apply the DFT code's correction for the incomplete basis and the effect of its off-diagonal terms, interpolate them onto the crystal's denser bands, and add the coupling's effect.", "caveats": ["No parameter was fitted to measurement, but r²SCAN is G₀W₀'s usual start here because it came nearest to measured gaps in tests, which may have included this crystal."]}, "caution": "Some of these results are doubtful; see the notes after them.", "values": {"band_gap_by_G₀W₀_plus_r²SCAN's_shift_by_spin–orbit_coupling_in_eV": 1.49, "least_direct_gap_by_G₀W₀_plus_r²SCAN's_shift_by_spin–orbit_coupling_in_eV": 1.49, "excess_of_the_least_direct_gap_over_the_band_gap_by_G₀W₀_plus_r²SCAN's_shift_by_spin–orbit_coupling_in_eV": 0}, "structure": {"origin_choice": 2, "cell": {"a": 4.041, "c": 8.969}, "sites": [["Th", "2c", 0.25, 0.25, 0.1466], ["O", "2a", 0.75, 0.25, 0], ["Te", "2c", 0.25, 0.25, 0.6724]], "relaxed_in": "r²SCAN", "starting_structure": "a measured one from the Crystallography Open Database"}, "notes_on_the_results": {"notes": ["G₀W₀ from r²SCAN, by the DFT code, on the structure that r²SCAN relaxed in the DFT code, with the screening's full dependence on frequency and without phonons. Each band edge is then moved as spin–orbit coupling moves it in r²SCAN. G₀W₀'s gap includes the effect of the self-energy's off-diagonal terms.", "Band gap in G₀W₀, with spin–orbit coupling: 1.49 eV, direct, at Γ. Other k-points, in another valley or along a flat band, lie so near an edge in energy that whether the gap is direct is too close to tell. Taken at face value, the conduction band is 0.05 eV higher at Z than at Γ. Without the coupling the band gap is 1.80 eV. The steps and the error that follow are of that gap.", "In r²SCAN, G₀W₀'s two edge states lie 1.10 eV apart. With bare exact exchange in place of r²SCAN's exchange and correlation they would lie 7.6 eV apart, so screening and the bands' mixing together take back 5.8 eV. The quasiparticles' weights Z are 0.78 at the top and 0.77 at the bottom.", "Convergence: 75 k-points, with the screening and the empty bands cut off at 100 eV, give an unconverged 1.89 eV between the two states that form the edges once the basis is corrected, but before the bands mix. Extrapolating the mesh, from 50 and 75 points, changes that by 0.00 eV. The DFT code's own correction for the incomplete basis, taken from two further runs on that finer mesh, one without it and one with it and with the program's own choice of bands and screening cutoff, changes it by −0.03 eV. The self-energy's off-diagonal terms, which let the bands mix, are from one more run on that mesh, with more bands, and change the gap by −0.07 eV. The numerical error is about ±0.25 eV, mostly from the basis. That error's share from the basis isn't measured for this crystal, but is taken as 40% of the correction, and at least 0.25 eV. That of the mixing is taken as 2% of the gap.", "r²SCAN can mix the empty f levels of Th with the d levels, which the off-diagonal terms can undo. The weights Z, the gaps between the same states and any remark on the bands' order are for the states before they mix. The compact f levels of Th converge very slowly with the basis in GW, so where they form a band edge, the gap rests on the DFT code's correction for that basis, and may be off by a few tenths of an eV.", "The self-energy's off-diagonal terms, which G₀W₀ usually leaves out, are included here. They change its band gap by −0.07 eV, and that figure may be off by an amount that isn't measured for this crystal. But for Th their effect is less sure, and may be overstated."], "on_the_method": {"caveats": ["r²SCAN can mix the empty f levels of Th with the d levels, which the off-diagonal terms can undo. The weights Z, the gaps between the same states and any remark on the bands' order are for the states before they mix. The compact f levels of Th converge very slowly with the basis in GW, so where they form a band edge, the gap rests on the DFT code's correction for that basis, and may be off by a few tenths of an eV.", "The self-energy's off-diagonal terms, which G₀W₀ usually leaves out, are included here. They change its band gap by −0.07 eV, and that figure may be off by an amount that isn't measured for this crystal. But for Th their effect is less sure, and may be overstated.", "The numerical error is about ±0.25 eV, mostly from the basis. That error's share from the basis isn't measured for this crystal, but is taken as 40% of the correction, and at least 0.25 eV. That of the mixing is taken as 2% of the gap."], "uncertainty_of_the_calculation": {"band gap": "0.25 eV"}}}, "run_times": {"this_calculation": ["G₀W₀@r²SCAN quasiparticle energies with their ground state, 2 runs (6 atoms, 366 bands, 100 eV screening cutoff): 45 s (75 k-points) and 61 s (50 k-points) on 4 vCPUs (AMD EPYC).", "G₀W₀@r²SCAN quasiparticle energies without the basis correction, with their ground state (6 atoms, 75 k-points, 366 bands, 100 eV screening cutoff): 36 s on 4 vCPUs (AMD EPYC).", "G₀W₀@r²SCAN quasiparticle energies with the basis correction, with their ground state (6 atoms, 75 k-points, 251 bands, 100 eV screening cutoff): 34 s on 4 vCPUs (AMD EPYC).", "G₀W₀@r²SCAN quasiparticle energies with the basis correction and off-diagonal terms, with their ground state (6 atoms, 75 k-points, 305 bands, 100 eV screening cutoff): 2.4 min on 16 vCPUs (Intel Xeon).", "r²SCAN single point with band energies (6 atoms, 64 k-points, bands at 16 k-points): 8 s on 4 vCPUs (AMD EPYC).", "r²SCAN+SOC single point with band energies (6 atoms, 64 k-points, with a search for the band edges over many further k-points): 6 s on 16 vCPUs (AMD EPYC).", "Together these used 51 vCPU-minutes."]}}